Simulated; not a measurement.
{"formula": "Ga3AlAs4", "space_group": "P-43m", "property": "a dopant's or impurity's charge states, levels and formation energy", "of": {"defect": "Bi on Ga's site"}, "series": ["Guests on Ga's site in Ga3AlAs4 (P-43m)", "Bi on Ga's site in different crystals"], "results": {"r²SCAN": {"method": {"name": "r²SCAN supercell at one k-point, searched from several starting structures in PBEsol, corrected for its size, and set against HSE06's band edges, with the energies of the states that are stable or nearly so from a larger supercell of 96 atoms at four k-points", "program": "VASP 6.6.1 for the supercells and the alignment of the band edges, and our DFT code for the host's permittivities, gap in HSE06 and competing phases, with our own scripts for the search, the relaxations and the size correction", "known_error": "As it's run here, against 16 measured levels of s and p elements on a site (12 in Si or Ge), this method was 0.09 eV off on average, or 7% of the gap (34% at worst), where guessing mid-gap is 31% off. That passed our mark. It gave no value for 2 more. The tests of the method as it's run here weren't blind: the calculation, and our rules for which values count, were refined after results on those cases had been seen, though nothing was fitted to them. Formation energies were checked only for 8 interstitial 3d metals in Si, and were 0.43 eV (16%) from measured ones on average, and mostly too low.", "formation_energies": "They are VASP's, all raised by 0.01 eV, which is our DFT code's difference from it on single points at a charge of 0, each with its own elements. That is because VASP's PAW files here are lighter."}, "values": {"host_band_gap_in_HSE06_eV": 1.67, "stable_charges": [2, 1, 0], "transition_levels": [{"charges": "+2/+1", "above_valence_band_eV": 0.27, "below_conduction_band_eV": 1.4}, {"charges": "+1/0", "above_valence_band_eV": 0.79, "below_conduction_band_eV": 0.88}], "formation_energy_with_fermi_level_at_valence_band_top_eV": {"+2": 0.61, "+1": 0.89, "0": 1.68, "-1": 3.88, "-2": 5.75}, "formation_energy_with_fermi_level_in_mid_gap_eV": 1.68, "growth_for_these_energies": {"favours_the_defect": "most", "chemical_potentials_from_elements_at_0_K_eV": {"Bi": 0.0, "Ga": -0.85}, "in_equilibrium_with": ["solid BiAs (structure by analogy)", "solid GaAs from the Materials Project"]}, "unpaired_electrons": {"+2": 0, "+1": 1, "0": 0}}, "bader_charges": {"method": "Bader's partition of r²SCAN's density in our DFT code, on VASP's structures and spins, in units of e. They are usually much smaller than formal charges.", "by_the_cell's_charge": {"+2": {"guest": 0.62, "atom_that_it_replaces": 0.77, "nearest_neighbours": [{"element": "As", "count": 4, "mean_charge": -0.88, "in_the_perfect_crystal": -1.1}]}, "+1": {"guest": 0.66, "atom_that_it_replaces": 0.77, "nearest_neighbours": [{"element": "As", "count": 4, "mean_charge": -1.0, "in_the_perfect_crystal": -1.1}]}, "0": {"guest": 0.7, "atom_that_it_replaces": 0.77, "nearest_neighbours": [{"element": "As", "count": 4, "mean_charge": -1.11, "in_the_perfect_crystal": -1.1}]}}}, "second_code": {"method": "Our DFT code repeated the stable states in r²SCAN as single points on VASP's structures and spins, with its own PAW files and its own energies of the elements. It then searched each for a lower electronic state, with the spin free and the atoms held. The structures, the band edges, any change in a larger supercell and any hydrogen-like estimate are taken from the first calculation, so those aren't checked.", "levels_above_valence_band": {"(+2/+1)": {"VASP_eV": 0.27, "dft_eV": 0.29, "difference_as_percent_of_the_gap": 1.1}, "(+1/0)": {"VASP_eV": 0.79, "dft_eV": 0.8, "difference_as_percent_of_the_gap": 0.7}}, "formation_energy_from_the_elements_in_mid_gap": {"VASP_eV": 2.52, "dft_eV": 2.52, "difference_as_percent": 0.3}, "search_by_charge": {"+2": "It found no state more than 0.05 eV lower.", "+1": "It found no state more than 0.05 eV lower.", "0": "It found no state more than 0.05 eV lower."}}, "g0w0": {"method": "Our DFT code ran G₀W₀ from r²SCAN, without spin–orbit coupling, on the host's own cell, with a k-mesh of 3×3×3, and on the defect's closed shells, with the supercell's 48 sites and one k-point. A closed shell's quasiparticle gives the level with the atoms held, and our own code corrects that for the cell's size, taking its charge as a point. VASP's energy of the relaxation that follows is added where an electron leaves, and subtracted where one arrives. A level that takes several electrons at once is the mean of its steps. These levels weren't converged in the cell's size or checked against measurements, and a d or f level can depend strongly on the functional from which G₀W₀ starts.", "host's_gap_eV": 1.77, "levels": {"(+2/+1)": {"r²SCAN's_level_as_percent_of_HSE06's_gap": 16, "G₀W₀'s_level_above_its_valence_band_eV": 0.42, "as_percent_of_its_gap": 24, "steps": [{"from_charge": 2, "to_charge": 1, "G₀W₀'s_level_with_the_atoms_held_eV": 0.56, "r²SCAN's_relaxation_energy_eV": 0.13, "change_in_a_larger_supercell_eV": -0.01}]}, "(+1/0)": {"r²SCAN's_level_as_percent_of_HSE06's_gap": 47, "G₀W₀'s_level_above_its_valence_band_eV": 0.87, "as_percent_of_its_gap": 49, "steps": [{"from_charge": 0, "to_charge": 1, "G₀W₀'s_level_with_the_atoms_held_eV": 0.78, "r²SCAN's_relaxation_energy_eV": 0.09}]}}}}, "HSE06": {"method": {"name": "HSE06 supercell at one k-point, with the atoms relaxed from where r²SCAN left them after a search in PBEsol, and corrected for its size, with r²SCAN's changes of energy in a larger supercell of 96 atoms at four k-points", "program": "Our DFT code, after the semilocal runs in VASP 6.6.1, with our own scripts for the search, the relaxations and the size correction", "known_error": "As it's run here, against 18 measured levels of s and p elements on a site (13 in Si or Ge), this method was 0.08 eV off on average, or 9% of the gap (36% at worst), and mostly too high, where guessing mid-gap is 32% off. That passed our mark. The tests of the method as it's run here weren't blind: the calculation, and our rules for which values count, were refined after results on those cases had been seen, though nothing was fitted to them."}, "values": {"host_band_gap_eV": 1.67, "stable_charges": [2, 1, 0], "transition_levels": [{"charges": "+2/+1", "above_valence_band_eV": 0.38, "below_conduction_band_eV": 1.29}, {"charges": "+1/0", "above_valence_band_eV": 0.85, "below_conduction_band_eV": 0.82}], "capture_of_a_carrier": {"check_of_the_relaxation_energy": {"method": "r²SCAN in VASP, on its own structures, corrected for each cell's size", "in_the_first_supercell_at_one_k_point_eV": 0.09, "in_96_atoms_with_four_k_points_eV": 0.11}, "charge_before": 0, "captures": "hole", "zero_phonon_line_eV": 0.85, "relaxation_energy_eV": 0.11, "mean_phonon_energy_meV": 28, "huang_rhys_factor": 4.0, "classical_barrier_to_nonradiative_capture_eV": 1.19, "emission_peak_if_radiative_eV": 0.73, "emission_width_at_300_K_eV": 0.19}}}, "DD-RSH-CAM": {"method": {"name": "DD-RSH-CAM supercell at one k-point, with the atoms relaxed from where r²SCAN left them after a search in PBEsol, and corrected for its size, with r²SCAN's changes of energy in a larger supercell of 96 atoms at four k-points", "program": "Our DFT code, after the semilocal runs in VASP 6.6.1, with our own scripts for the search, the relaxations and the size correction", "known_error": "As it's run here, against 16 measured levels of s and p elements on a site (13 in Si or Ge), this method was 0.10 eV off on average, or 10% of the gap (42% at worst), and mostly too high, where guessing mid-gap is 31% off. That passed our mark. It gave no value for 2 more. The tests of the method as it's run here weren't blind: the calculation, and our rules for which values count, were refined after results on those cases had been seen, though nothing was fitted to them."}, "values": {"host_band_gap_eV": 1.89, "stable_charges": [2, 1, 0], "transition_levels": [{"charges": "+2/+1", "above_valence_band_eV": 0.46, "below_conduction_band_eV": 1.43}, {"charges": "+1/0", "above_valence_band_eV": 0.92, "below_conduction_band_eV": 0.97}]}}}, "formation_energy_from_the_elements_in_mid_gap": {"about": "The guest comes from its element at 0 K, and any atom that it replaces returns to its own, so no compound limits their chemical potentials. The Fermi level is in the middle of HSE06's gap, and each method has its own lowest charge there. The elements have r²SCAN's structures and magnetic orders in each method, but for weak moments and moves worth under 0.05 eV, and any change that r²SCAN found in a larger supercell is added in each. Unless it's noted otherwise, the r²SCAN and rev-vdW-DF2 values are VASP's, shifted by our DFT code's difference from it on single points in r²SCAN. The HSE06 value comes from the same code and supercells as its levels, with no dispersion forces. The rev-vdW-DF2 value comes from single points in VASP on r²SCAN's structures and spins, at each charge within 0.5 eV of the lowest in r²SCAN. HSE06's and rev-vdW-DF2's formation energies haven't been checked against measurements. The charge in mid-gap is 0 in r²SCAN, +1 in HSE06, 0 in rev-vdW-DF2.", "r²SCAN": {"program": "VASP, shifted towards our DFT code", "charge": 0, "energy_eV": 2.52}, "HSE06": {"program": "our DFT code", "charge": 1, "energy_eV": 2.64, "by_charge_with_fermi_level_at_valence_band_top_eV": {"+2": 1.42, "+1": 1.8, "0": 2.65}}, "rev-vdW-DF2": {"program": "VASP, shifted towards our DFT code", "charge": 0, "energy_eV": 2.38}, "agreement": {"on_the_sign": "they agree", "spread_eV": 0.26, "spread_as_percent_of_the_mean_size": 10}}, "explaining_quantities": {"about": "These are for the first supercell, and the charges that came out stable, except those whose energy is only an estimate. Each functional relaxes from the last one's structure, and stops once it's predicted to gain under 8 meV more (16 in r²SCAN, after its first step), so distances may be a few hundredths of an Å off its own minimum, or still the last one's. One k-point can split bonds that should be equal, by as much as 6% for a soft centre in a narrow gap, and so a splitting of that size doesn't show a real distortion. A guest's move off its site may be false too. Orbitals are Kohn–Sham ones at the supercell's one k-point, which misses the band edges, and count from that functional's own valence-band top with no correction for the cell's charge, so they aren't transition levels. The nearest atoms needn't all be bonded.", "host_band_edges_on_r²SCAN's_structure_with_the_mean_potentials_aligned": {"r²SCAN": {"valence_band_top_eV": 0.0, "conduction_band_bottom_eV": 1.28}, "HSE06": {"valence_band_top_eV": -0.18, "conduction_band_bottom_eV": 1.49}}, "host_static_permittivity_in_r²SCAN_principal_values": [12.6, 12.6, 12.6], "r²SCAN": {"moments_and_shares": "within VASP's atomic spheres", "nearest_atoms_of_the_replaced_atom_Å": {"As": [2.46, 2.46, 2.46, 2.46]}, "by_charge": {"+2": {"no_atom_moved_in_this_functional": true, "nearest_atoms_Å": {"As": [2.69, 2.69, 2.69, 2.69]}, "guest_off_its_site_Å": 0.01, "largest_move_of_a_host_atom_Å": 0.25, "the_cell's_moment_μB": 0, "highest_filled_orbital": {"eV": -0.77, "percent_on_the_guest": 1}, "lowest_empty_orbital": {"eV": 0.51, "percent_on_the_guest": 17}}, "+1": {"no_atom_moved_in_this_functional": true, "nearest_atoms_Å": {"As": [2.75, 2.75, 2.75, 2.75]}, "guest_off_its_site_Å": 0.02, "largest_move_of_a_host_atom_Å": 0.3, "the_cell's_moment_μB": 1, "moment_on_the_guest_μB": -0.01, "highest_filled_orbital": {"eV": 0.4, "percent_on_the_guest": 16}, "lowest_empty_orbital": {"eV": 0.79, "percent_on_the_guest": 16}}, "0": {"no_atom_moved_in_this_functional": true, "nearest_atoms_Å": {"As": [2.78, 2.79, 2.79, 2.8]}, "guest_off_its_site_Å": 0.02, "largest_move_of_a_host_atom_Å": 0.36, "the_cell's_moment_μB": 0, "highest_filled_orbital": {"eV": 0.68, "percent_on_the_guest": 15}, "lowest_empty_orbital": {"eV": 1.77, "percent_on_the_guest": 16}}}}, "HSE06": {"moments_and_shares": "Hirshfeld's and Voronoi's, in our DFT code", "nearest_atoms_of_the_replaced_atom_Å": {"As": [2.46, 2.46, 2.46, 2.46]}, "by_charge": {"+2": {"nearest_atoms_Å": {"As": [2.66, 2.66, 2.67, 2.67]}, "guest_off_its_site_Å": 0.0, "largest_move_of_a_host_atom_Å": 0.21, "the_cell's_moment_μB": 0, "highest_filled_orbital": {"eV": -0.81, "percent_on_the_guest": 1}, "lowest_empty_orbital": {"eV": 0.98, "percent_on_the_guest": 11}}, "+1": {"nearest_atoms_Å": {"As": [2.73, 2.73, 2.73, 2.74]}, "guest_off_its_site_Å": 0.01, "largest_move_of_a_host_atom_Å": 0.28, "the_cell's_moment_μB": 1, "moment_on_the_guest_μB": 0.05, "highest_filled_orbital": {"eV": 0.53, "percent_on_the_guest": 10}, "lowest_empty_orbital": {"eV": 1.18, "percent_on_the_guest": 10}}, "0": {"no_atom_moved_in_this_functional": true, "nearest_atoms_Å": {"As": [2.78, 2.79, 2.79, 2.8]}, "guest_off_its_site_Å": 0.02, "largest_move_of_a_host_atom_Å": 0.36, "the_cell's_moment_μB": 0, "highest_filled_orbital": {"eV": 0.76, "percent_on_the_guest": 10}, "lowest_empty_orbital": {"eV": 2.1, "percent_on_the_guest": 9}}}}, "DD-RSH-CAM": {"moments_and_shares": "Hirshfeld's and Voronoi's, in our DFT code", "nearest_atoms_of_the_replaced_atom_Å": {"As": [2.46, 2.46, 2.46, 2.46]}, "by_charge": {"+2": {"nearest_atoms_Å": {"As": [2.66, 2.66, 2.66, 2.66]}, "guest_off_its_site_Å": 0.01, "largest_move_of_a_host_atom_Å": 0.21, "the_cell's_moment_μB": 0, "highest_filled_orbital": {"eV": -0.79, "percent_on_the_guest": 1}, "lowest_empty_orbital": {"eV": 1.1, "percent_on_the_guest": 11}}, "+1": {"nearest_atoms_Å": {"As": [2.72, 2.72, 2.72, 2.73]}, "guest_off_its_site_Å": 0.01, "largest_move_of_a_host_atom_Å": 0.27, "the_cell's_moment_μB": 1, "moment_on_the_guest_μB": 0.06, "highest_filled_orbital": {"eV": 0.58, "percent_on_the_guest": 10}, "lowest_empty_orbital": {"eV": 1.29, "percent_on_the_guest": 10}}, "0": {"nearest_atoms_Å": {"As": [2.77, 2.78, 2.78, 2.78]}, "guest_off_its_site_Å": 0.02, "largest_move_of_a_host_atom_Å": 0.33, "the_cell's_moment_μB": 0, "highest_filled_orbital": {"eV": 0.8, "percent_on_the_guest": 10}, "lowest_empty_orbital": {"eV": 2.14, "percent_on_the_guest": 9}}}}}, "structure": {"host": {"relaxed_in": "r²SCAN", "relaxed_by": "our DFT code", "cell": {"a": 5.671}, "sites": [["Ga", "3c", 0, 0.5, 0.5], ["Al", "1a", 0, 0, 0], ["As", "4e", 0.2498, 0.2498, 0.2498]], "starting_structure": "an ordered model of a disordered alloy, made by putting other elements into a structure from the Materials Project or the Crystallography Open Database and relaxing it with the learned potential PET-OMat"}, "defect_in_r²SCAN": {"supercell_vectors_Å": [[-5.671, -5.671, 5.671], [-5.671, 5.671, 5.671], [-5.671, 0.0, -11.342]], "the_16_nearest_atoms_from_the_guest_by_charge_Å": {"+2": [["As", 1.57, -1.54, -1.55], ["As", -1.56, 1.56, -1.55], ["As", 1.56, 1.55, 1.55], ["As", -1.57, -1.54, 1.56], ["Al", -0.05, -2.86, -2.87], ["Al", 0.05, -2.86, 2.88], ["Ga", -2.89, -2.87, -0.06], ["Ga", 2.9, -2.87, 0.07], ["Ga", 2.89, 0.07, -2.88], ["Al", 0.03, 2.9, -2.88], ["Ga", -2.89, 0.07, 2.89], ["Al", -0.02, 2.9, 2.89], ["Ga", -2.9, -0.04, -2.89], ["Ga", 2.9, -0.04, 2.9], ["Ga", -2.9, 2.9, 0.04], ["Ga", 2.9, 2.9, -0.04]], "+1": [["As", -1.59, 1.58, -1.58], ["As", 1.58, 1.6, 1.58], ["As", 1.58, -1.59, -1.59], ["As", -1.6, -1.59, 1.57], ["Al", 0.03, -2.87, 2.88], ["Ga", -2.9, 0.04, 2.86], ["Ga", 2.88, 0.04, -2.88], ["Al", -0.05, -2.87, -2.89], ["Ga", 2.89, -0.02, 2.88], ["Ga", 2.89, -2.88, 0.02], ["Al", -0.03, 2.9, 2.88], ["Al", 0.0, 2.89, -2.89], ["Ga", 2.89, 2.9, -0.04], ["Ga", -2.91, -2.88, -0.05], ["Ga", -2.91, 2.9, 0.01], ["Ga", -2.9, -0.02, -2.9]], "0": [["As", 1.6, -1.61, -1.61], ["As", -1.59, 1.62, -1.62], ["As", -1.6, -1.63, 1.6], ["As", 1.61, 1.64, 1.6], ["Ga", -2.88, 0.02, 2.84], ["Al", 0.03, -2.87, 2.88], ["Ga", 2.89, 0.03, -2.87], ["Ga", 2.89, 0.02, 2.87], ["Al", -0.02, -2.87, -2.9], ["Al", 0.0, 2.91, 2.87], ["Ga", 2.91, -2.88, 0.0], ["Ga", -2.9, -2.88, -0.03], ["Ga", -2.88, 0.02, -2.9], ["Ga", -2.89, 2.91, -0.01], ["Al", 0.01, 2.9, -2.89], ["Ga", 2.9, 2.91, -0.02]]}}}, "notes": {"on all the methods": ["Charges from +2 to −2 were calculated, in a supercell of 48 atoms whose images lie 9.8 Å apart. There, at one mean-value k-point, away from Γ, VASP relaxed 32 defect structures with PBEsol, and then, with r²SCAN, the best at each charge that the defect held. A relaxation stops, often at its first step in the second functional, once it is predicted to gain under 4 meV more in the first or 8 meV in the second (16 after its first step), and that gain is counted. One that runs out of steps may have up to 50 meV left. The size correction (after Kumagai and Oba) uses a static permittivity of 12.6. Of the structures in PBEsol, 12 began from random distortions, at charges of +2, +1 and 0. Where PBEsol left other forms near the best there, the lowest few were relaxed in r²SCAN too. Last, three in PBEsol began from the best structure of a nearby charge. That stage found no clearly lower state that is counted.", "Only the nearest neighbours are listed, so longer bonds may be left out.", "Every value leaves out spin–orbit coupling, which in r²SCAN narrows the host's gap by 0.10 eV (8%).", "The host was relaxed with its symmetry kept. On a coarser k-mesh that both codes took, VASP's gap with the supercell's PAW files differs from our DFT code's in HSE06 by −0.017 eV (−1.0%), and in DD-RSH-CAM by −0.084 eV (−4.5%). The conduction-band bottom is set by our DFT code's gap, so depths below it from VASP's cells would change by as much against VASP's own.", "DD-RSH-CAM's share of exact exchange comes from the electronic permittivity in r²SCAN, and wasn't made self-consistent. Fitted to the screening in the random-phase approximation on r²SCAN's bands, its inverse range is 1.20 Å⁻¹.", "The search can still miss a lower structure. In 91 settled defects of a random sample, twelve further random starting structures at each charge that they held lowered the least energy at some Fermi level by over 0.1 eV in 11, in r²SCAN's first supercell. The median of those falls was 0.4 eV (17% of the gap), and the largest 1.9 eV. Counting unstable charges too, 27 of 424 states fell by over 0.1 eV. This record's values include no such further random structures.", "To scale any error here, 0.1 eV is 6% of this crystal's gap in HSE06. The tests and other runs of ours that the methods' notes cite mostly used earlier builds of the programs."], "on r²SCAN": ["Aligned by the mean electrostatic potential, HSE06's valence-band top lies 0.18 eV below r²SCAN's, and its conduction-band bottom 0.21 eV above r²SCAN's, whose gap is 1.28 eV with the supercell's settings. Unless it is said below, a deep level stays put while those edges move, so its depth changes by that edge's shift.", "With r²SCAN, VASP also relaxed the states that are stable or nearly so in a larger supercell, of 96 atoms whose images lie 13.9 Å apart, and corrected them likewise. That changed their energies by −0.04 eV at +2, −0.05 eV at +1 and −0.05 eV at 0. In that cell they and the perfect crystal were last relaxed with four k-points in place of one, which by itself changed their energies by up to 0.06 eV. The results include those changes, while the structures and the relaxation that follows a capture are the first cell's. Any other charge takes the change of the nearest one that was repeated. Counting from the valence-band top, the first cell alone gave (+2/+1) at 0.28 eV; (+1/0) at 0.79 eV.", "At a charge of +2, it has 4 As at 2.69 Å, where Ga had 4 As at 2.46 Å. At a charge of +1, with one unpaired electron and 74% of the atoms' spin on four As, it has 4 As at 2.75 Å, where Ga had 4 As at 2.46 Å. At a charge of 0, it has 4 As at 2.79 Å, where Ga had 4 As at 2.46 Å.", "At a charge of −2 it or the atoms near it can rearrange, but the best such structure that was found misses being stable by 0.74 eV where it comes nearest: it has 4 As at 2.76 to 3.20 Å and 1 Ga at 2.94 Å, where Ga had 4 As at 2.46 Å, and lies 0.9 Å off the site, and one As atom has moved 1.1 Å away from the defect's site.", "These energies put the crystal 3 meV per atom above its competing phases of other formulas, which is within the functional's error, so it is taken as level with them, which narrows the chemical potentials' range or fixes them.", "At a charge of +1 the defect can capture an electron from the conduction-band bottom, which frees 0.88 eV. The atoms then move, by 1.3 amu^½ Å in mass-weighted distance, and give 0.12 eV to phonons, so the emission peaks at 0.76 eV. Of that relaxation, 0.03 eV is the correction for the cell's size, mostly for the ions' polarisation beyond it. The motion and its forces are only those within the cell. By the forces that set off that motion, the phonons' mean energy is 29 meV, and so the Huang–Rhys factor is 4.2. That makes the band 0.14 eV wide at half its height in the cold, and 0.20 eV at 300 K. The two states' parabolas cross 1.2 eV up, which is the classical barrier to capture without light. Any error in HSE06's gap passes into these energies. Stiff modes rule the phonons' mean energy, so the Huang–Rhys factor is a lower bound. In our tests of an earlier version of this method in GaN, emission peaks were 0.15 to 0.9 eV too low, or 4 to 26% of its gap.", "Spin–orbit coupling is left out, and could move a level in the 6p shell of Bi by half an eV or more, though hardly one in its 6s shell. That near the valence-band top, and at so high a charge, (+2/+1) may not lie in the gap at all, given the error of the correction for the cell's size.", "At a charge of −1, where it isn't stable, the last carriers may be the band's own, which only so small a cell holds near the defect.", "The chemical potentials rest on energies at 0 K in r²SCAN, by our DFT code, of the elements, the host and any competing phases, each relaxed within its symmetry and searched for lower magnetic states in small cells. Those phases were picked from lists of known and predicted crystals by earlier calculations and learned potentials' estimates, so one may have been missed. Unmeasured cells that seem to be only the host with a little of the guest weren't counted.", "The formation energy depends only on the difference between the two chemical potentials, and other pairs may give the same.", "The potentials depend on a compound of which our lists have no measured structure. If it isn't really so stable, the defect would usually cost less."], "on HSE06": ["Our DFT code then relaxed the perfect cell and five of the defect's structures in HSE06, on the same lattice. The perfect cell's atoms hardly moved. The valence-band top and the gap of 1.67 eV are HSE06's by our DFT code for the crystal's own cell, whose atoms were relaxed likewise, but on a k-mesh and with its symmetry kept. That hardly changed the gap.", "At each structure's end our DFT code searched for a lower electronic state, with the net spin free. The atoms were held in that search, so it can miss a state that is lower only once they have moved. For the states that count it found none more than 0.03 eV lower.", "With r²SCAN, VASP also relaxed the states that are stable or nearly so in a larger supercell, of 96 atoms whose images lie 13.9 Å apart, and corrected them likewise. That changed their energies by −0.04 eV at +2, −0.05 eV at +1 and −0.05 eV at 0. In that cell they and the perfect crystal were last relaxed with four k-points in place of one, which by itself changed their energies by up to 0.06 eV. HSE06 wasn't run in that cell, and its energies at those charges are given the same changes. Any other charge takes the change of the nearest one that was repeated.", "As the Fermi level rises through the gap, the defect's charge goes from +2 to +1, then 0. (+2/+1) lies 0.38 eV above the valence-band top and 1.29 eV below the conduction-band bottom. (+1/0) lies 0.85 eV above the valence-band top and 0.82 eV below the conduction-band bottom. No negative state was found to be stable in the gap (though the crossing (0/−1) lies only 0.36 eV inside the conduction band).", "Counting from the valence-band top, the study from r²SCAN's energies, in the same gap, has (+2/+1) at 0.27 eV; (+1/0) at 0.79 eV.", "At a charge of +2, it has 4 As at 2.67 Å, where Ga had 4 As at 2.46 Å. At a charge of +1, with one unpaired electron and 63% of the atoms' spin on four As, it has 4 As at 2.73 Å, where Ga had 4 As at 2.46 Å. At a charge of 0, it has 4 As at 2.79 Å, where Ga had 4 As at 2.46 Å.", "At a charge of −2 it can rearrange, but the best such structure that was found misses being stable by 0.72 eV where it comes nearest: it has 4 As at 2.74 to 3.17 Å and 1 Ga at 2.93 Å, where Ga had 4 As at 2.46 Å, and lies 0.9 Å off the site, and one As atom has moved 1.1 Å away from the defect's site.", "The defect's own relaxation in HSE06 gained 0.01 eV at +2, 0.00 eV at +1, 0.00 eV at 0, 0.01 eV at −1 and 0.01 eV at −2.", "At a charge of 0 the defect can capture a hole from the valence-band top, which frees 0.85 eV. The atoms then move, by 1.4 amu^½ Å in mass-weighted distance, and give 0.11 eV to phonons, so the emission peaks at 0.73 eV. Of that relaxation, 0.03 eV is the correction for the cell's size, mostly for the ions' polarisation beyond it. The motion and its forces are only those within the cell. By the forces that set off that motion, the phonons' mean energy is 28 meV, and so the Huang–Rhys factor is 4.0. That makes the band 0.13 eV wide at half its height in the cold, and 0.19 eV at 300 K. The two states' parabolas cross 1.2 eV up, which is the classical barrier to capture without light. Any error in HSE06's gap passes into these energies. Stiff modes rule the phonons' mean energy, so the Huang–Rhys factor is a lower bound. This hybrid's light, as it's calculated here, wasn't checked against measurement.", "Spin–orbit coupling is left out, and could move a level in the 6p shell of Bi by half an eV or more, though hardly one in its 6s shell."], "on DD-RSH-CAM": ["Our DFT code then relaxed the perfect cell and five of the defect's structures in DD-RSH-CAM, on the same lattice. The perfect cell's atoms moved by up to 0.01 Å, which gained 0.01 eV, and the defect's structures were given the same moves beforehand. The valence-band top and the gap of 1.89 eV are DD-RSH-CAM's by our DFT code for the crystal's own cell, whose atoms were relaxed likewise, but on a k-mesh and with its symmetry kept. That widened the gap by 0.01 eV. DD-RSH-CAM's share of exact exchange falls from 100% at short range to 9% at long range, which is the inverse of the crystal's electronic permittivity, and is half way between at 0.4 Å.", "At each structure's end our DFT code searched for a lower electronic state, with the net spin free. The atoms were held in that search, so it can miss a state that is lower only once they have moved. For the states that count it found none more than 0.03 eV lower.", "With r²SCAN, VASP also relaxed the states that are stable or nearly so in a larger supercell, of 96 atoms whose images lie 13.9 Å apart, and corrected them likewise. That changed their energies by −0.04 eV at +2, −0.05 eV at +1 and −0.05 eV at 0. In that cell they and the perfect crystal were last relaxed with four k-points in place of one, which by itself changed their energies by up to 0.06 eV. DD-RSH-CAM wasn't run in that cell, and its energies at those charges are given the same changes. Any other charge takes the change of the nearest one that was repeated.", "As the Fermi level rises through the gap, the defect's charge goes from +2 to +1, then 0. (+2/+1) lies 0.46 eV above the valence-band top and 1.43 eV below the conduction-band bottom. (+1/0) lies 0.92 eV above the valence-band top and 0.97 eV below the conduction-band bottom. No negative state was found to be stable in the gap (though the crossing (0/−1) lies only 0.13 eV inside the conduction band).", "Counting from the valence-band top, the study from r²SCAN's energies, in HSE06's gap of 1.7 eV, has (+2/+1) at 0.27 eV; (+1/0) at 0.79 eV. That puts (+2/+1) 1.40 eV and (+1/0) 0.88 eV below HSE06's conduction-band bottom.", "At a charge of +2, it has 4 As at 2.66 Å, where Ga had 4 As at 2.46 Å. At a charge of +1, with one unpaired electron and 62% of the atoms' spin on four As, it has 4 As at 2.72 Å, where Ga had 4 As at 2.46 Å. At a charge of 0, it has 4 As at 2.78 Å, where Ga had 4 As at 2.46 Å.", "At a charge of −2 it can rearrange, but the best such structure that was found misses being stable by 0.28 eV where it comes nearest: it has 4 As at 2.74 to 3.15 Å and 1 Ga at 2.95 Å, where Ga had 4 As at 2.46 Å, and lies 0.9 Å off the site, and one As atom has moved 1.1 Å away from the defect's site.", "The defect's own relaxation in DD-RSH-CAM gained 0.01 eV at +2, 0.01 eV at +1, 0.00 eV at 0, 0.01 eV at −1 and 0.02 eV at −2.", "At a charge of +1 the defect can capture an electron from the conduction-band bottom, which frees 0.97 eV. The atoms then move, by 1.3 amu^½ Å in mass-weighted distance, and give 0.13 eV to phonons, so the emission peaks at 0.84 eV. Of that relaxation, 0.03 eV is the correction for the cell's size, mostly for the ions' polarisation beyond it. The motion and its forces are only those within the cell. By the forces that set off that motion, the phonons' mean energy is 29 meV, and so the Huang–Rhys factor is 4.5. That makes the band 0.15 eV wide at half its height in the cold, and 0.20 eV at 300 K. The two states' parabolas cross 1.3 eV up, which is the classical barrier to capture without light. Any error in DD-RSH-CAM's gap passes into these energies. Stiff modes rule the phonons' mean energy, so the Huang–Rhys factor is a lower bound. This hybrid's light, as it's calculated here, wasn't checked against measurement.", "Spin–orbit coupling is left out, and could move a level in the 6p shell of Bi by half an eV or more, though hardly one in its 6s shell."]}, "run_times": ["HSE06 single point, with a search for lower states, in our DFT code, 2 runs (48 atoms): 113 to 155 s each on 8 vCPUs (AMD EPYC).", "HSE06 relaxation, with a search for lower states, in our DFT code, 6 runs (48 atoms): 70 to 314 s each on 8 vCPUs (AMD EPYC, Intel Xeon).", "HSE06 band edges of the host in our DFT code (8 atoms): 5 s on 16 vCPUs (AMD EPYC).", "HSE06 relaxation of the host's own cell in our DFT code (8 atoms): 14 s on 8 vCPUs (AMD EPYC).", "HSE06 band edges of the host in our DFT code (8 atoms): 12 s on 8 vCPUs (AMD EPYC).", "DD-RSH-CAM single point, with a search for lower states, in our DFT code, 2 runs (48 atoms): 77 to 141 s each on 8 vCPUs (AMD EPYC).", "DD-RSH-CAM relaxation, with a search for lower states, in our DFT code, 6 runs (48 atoms): 105 to 381 s each on 8 vCPUs (AMD EPYC, Intel Xeon).", "DD-RSH-CAM band edges of the host in our DFT code (8 atoms): 8 s on 16 vCPUs (AMD EPYC).", "DD-RSH-CAM relaxation of the host's own cell in our DFT code (8 atoms): 29 s on 8 vCPUs (Intel Xeon).", "DD-RSH-CAM band edges of the host in our DFT code (8 atoms): 76 s on 8 vCPUs (Intel Xeon).", "HSE06 single point of a reference in our DFT code, 2 runs (2 to 4 atoms): 16 to 23 s each on 8 vCPUs (AMD EPYC).", "r²SCAN single point, with a search for lower states, in our DFT code, 4 runs (48 atoms): 27 to 85 s each on 8 vCPUs (AMD EPYC, Intel Xeon).", "r²SCAN single point of a reference in our DFT code, 2 runs (2 to 4 atoms): 3 to 4 s each on 8 vCPUs (AMD EPYC).", "G₀W₀ of the host in our DFT code (8 atoms): 9 s on 16 vCPUs (AMD EPYC).", "G₀W₀ of a doped supercell in our DFT code, 2 runs (48 atoms): 57 to 80 s each on 16 vCPUs (AMD EPYC)."]}